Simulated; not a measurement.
{"series": "Hf0.5Zr0.5O2 with 4 X on cation sites, 2 Ti on cation sites and 2 anion vacancies, in a cell of 32 formula units, stress-free", "what_changes": "the element X", "about": "These values are gathered from the members' own records, and the series may have further members that aren't given here. A pair of members is compared in the methods that have both. The methods disagree on it if two put it in opposite orders, each by more than any stated margin, and it's otherwise too close to tell if one is within that margin. Signs are counted likewise. A percentage is null where the mean size is within the margin. Agreement between methods doesn't show that they're right.", "quantities": [{"quantity": "the monoclinic (P2₁/c) phase's energy over the polar phase's, in meV per formula unit", "methods_and_checks": ["DFT, from structures that the learned potential PET-MAD proposed. Each semilocal functional has its own relaxations, and any other method is a single point on those of r²SCAN+rVV10. The nearest checks against measurements follow, for r²SCAN+rVV10. The tetragonal phase's energy over the monoclinic's at 0 K, against the heats of that change in hot HfO2 and ZrO2: 28% too high on 2 values (mark 30%); the change is 98% off. This missed our marks. Whether the dopants with which one lab found a high remanent polarisation (Y, La, Sr, Ba, Nd, Sm and Er) favour polar over monoclinic HfO2, at 6.25%, more than those with a low one (Al, Ga, In, Mg, Co and Ni): 42 of 42 pairs go the right way. This met our marks. The order within either group wasn't tested. Which way HfO2's phases move with more Y, Sr, Ba, Mg or Ce, against experiment: 5 of 6 go the right way. This met our marks. The wrong one is Mg's."], "members": [{"member": "Al", "note": "Its own record lists a doubt. Of two searches for the stress-free polar phase, before any neutral vacancy was added, the less distorted cell was kept, which lay 20% of the way to another phase or variant. The other, at 33%, was 5 meV per formula unit lower in r²SCAN+rVV10.", "r²SCAN": -64.0, "PBEsol": -69.8, "LDA": -62.8, "HSE06": -75.1}, {"member": "Y", "r²SCAN": -32.3, "PBEsol": -32.2, "LDA": -16.2, "HSE06": -42.4}, {"member": "La", "r²SCAN": -12.5, "PBEsol": -12.3, "LDA": -2.5, "HSE06": -20.3}, {"member": "Gd", "note": "Its own record lists a doubt. The cell that is listed as the polar phase is strongly distorted, and lies 26% of the way to the antipolar phase.", "r²SCAN": -25.1, "PBEsol": -25.2, "LDA": -9.8, "HSE06": -33.7}]}, {"quantity": "the tetragonal (P4₂/nmc) phase's energy over the polar phase's, in meV per formula unit", "methods_and_checks": ["DFT, from structures that the learned potential PET-MAD proposed. Each semilocal functional has its own relaxations, and any other method is a single point on those of r²SCAN+rVV10. The nearest checks against measurements follow, for r²SCAN+rVV10. The tetragonal phase's energy over the monoclinic's at 0 K, against the heats of that change in hot HfO2 and ZrO2: 28% too high on 2 values (mark 30%); the change is 98% off. This missed our marks. Whether the dopants with which one lab found a high remanent polarisation (Y, La, Sr, Ba, Nd, Sm and Er) favour polar over monoclinic HfO2, at 6.25%, more than those with a low one (Al, Ga, In, Mg, Co and Ni): 42 of 42 pairs go the right way. This met our marks. The order within either group wasn't tested. Which way HfO2's phases move with more Y, Sr, Ba, Mg or Ce, against experiment: 5 of 6 go the right way. This met our marks. The wrong one is Mg's."], "members": [{"member": "Al", "note": "Its own record lists a doubt. Of two searches for the stress-free polar phase, before any neutral vacancy was added, the less distorted cell was kept, which lay 20% of the way to another phase or variant. The other, at 33%, was 5 meV per formula unit lower in r²SCAN+rVV10.", "r²SCAN": -41.1, "PBEsol": -41.0, "LDA": -47.6, "HSE06": -44.0}, {"member": "Y", "note": "Its own record lists a doubt. The cell that is listed as tetragonal is so only on average. It has distorted with the cell's own period, and only 67% of the Hf and Zr that could have eight bonds keep them. An undistorted tetragonal phase would lie higher.", "r²SCAN": -20.0, "PBEsol": -21.3, "LDA": -28.9, "HSE06": -23.8}, {"member": "La", "note": "Its own record lists a doubt. The cell that is listed as tetragonal is so only on average. It has distorted with the cell's own period, and only 36% of the Hf and Zr that could have eight bonds keep them. An undistorted tetragonal phase would lie higher.", "r²SCAN": -25.6, "PBEsol": -30.3, "LDA": -40.4, "HSE06": -28.1}, {"member": "Gd", "note": "Its own record lists a doubt. The cell that is listed as the polar phase is strongly distorted, and lies 26% of the way to the antipolar phase. The cell that is listed as tetragonal is so only on average. It has distorted with the cell's own period, and only 67% of the Hf and Zr that could have eight bonds keep them. An undistorted tetragonal phase would lie higher.", "r²SCAN": -20.5, "PBEsol": -21.5, "LDA": -28.4, "HSE06": -24.3}]}, {"quantity": "the polar phase's gap, in eV", "methods_and_checks": ["DFT, from structures that the learned potential PET-MAD proposed. Each semilocal functional has its own relaxations, and any other method is a single point on those of r²SCAN+rVV10. The gap counts a defect's level. The nearest checks against measurements follow. The HSE06 gap, against a film of Hf0.5Zr0.5O2: 6% too high on 1 value (mark 10%). This met our marks."], "members": [{"member": "Al", "note": "Its own record lists a doubt. Of two searches for the stress-free polar phase, before any neutral vacancy was added, the less distorted cell was kept, which lay 20% of the way to another phase or variant. The other, at 33%, was 5 meV per formula unit lower in r²SCAN+rVV10.", "r²SCAN+rVV10": 3.2, "r²SCAN": 3.28, "PBEsol": 2.82, "LDA": 2.79, "HSE06": 4.46}, {"member": "Y", "r²SCAN+rVV10": 3.37, "r²SCAN": 3.37, "PBEsol": 3.0, "LDA": 3.0, "HSE06": 4.57}, {"member": "La", "r²SCAN+rVV10": 3.15, "r²SCAN": 3.14, "PBEsol": 2.77, "LDA": 2.77, "HSE06": 4.42}, {"member": "Gd", "note": "Its own record lists a doubt. The cell that is listed as the polar phase is strongly distorted, and lies 26% of the way to the antipolar phase.", "r²SCAN+rVV10": 3.38, "r²SCAN": 3.38, "PBEsol": 3.01, "LDA": 3.02, "HSE06": 4.58}], "agreement": {"margin": 0.03, "all methods": {"on_each_member's_sign": {"agree": 4, "disagree": 0}, "on_each_pair's_order": {"agree": 4, "disagree": 0, "too_close_to_tell": 2}}, "r²SCAN against r²SCAN+rVV10": {"on_each_member's_sign": {"agree": 4, "disagree": 0}, "on_each_pair's_order": {"agree": 5, "disagree": 0, "too_close_to_tell": 1}, "mean_difference": 0.0175, "mean_absolute_difference_as_percent_of_the_mean_size": 0.7, "mean_absolute_difference_in_changes_between_members_as_percent_of_their_mean_size": 31.4}, "PBEsol against r²SCAN+rVV10": {"on_each_member's_sign": {"agree": 4, "disagree": 0}, "on_each_pair's_order": {"agree": 5, "disagree": 0, "too_close_to_tell": 1}, "mean_difference": -0.375, "mean_absolute_difference_as_percent_of_the_mean_size": 11.5, "mean_absolute_difference_in_changes_between_members_as_percent_of_their_mean_size": 4.7}, "LDA against r²SCAN+rVV10": {"on_each_member's_sign": {"agree": 4, "disagree": 0}, "on_each_pair's_order": {"agree": 4, "disagree": 0, "too_close_to_tell": 2}, "mean_difference": -0.38, "mean_absolute_difference_as_percent_of_the_mean_size": 11.6, "mean_absolute_difference_in_changes_between_members_as_percent_of_their_mean_size": 18.6}, "HSE06 against r²SCAN+rVV10": {"on_each_member's_sign": {"agree": 4, "disagree": 0}, "on_each_pair's_order": {"agree": 5, "disagree": 0, "too_close_to_tell": 1}, "mean_difference": 1.23, "mean_absolute_difference_as_percent_of_the_mean_size": 37.6, "mean_absolute_difference_in_changes_between_members_as_percent_of_their_mean_size": 31.4}}}, {"quantity": "the barrier to uniform reversal across the cation planes, in meV per formula unit", "methods_and_checks": ["DFT, from structures that the learned potential PET-MAD proposed. Each semilocal functional has its own relaxations, and any other method is a single point on those of r²SCAN+rVV10. A barrier is its top over the starting state, so it leaves out the larger climb from any lower structure on the way. Barriers have no measured values. The nearest checks against measurements follow, for r²SCAN+rVV10. The steepest slope of a uniform reversal's energy against its polarisation, on the route where it's least, against the coercive fields along c of (111) HfO2 films with Ce, Y or Zr: 7.7 times as large on 5 values (mark 50%). This missed our marks. Films switch by nuclei and moving walls."], "members": [{"member": "Al", "note": "No value, as the reversed state relaxed to a structure nearer to the tetragonal phase."}, {"member": "Y", "r²SCAN+rVV10": 145.0, "r²SCAN": 146.7, "PBEsol": 140.6, "LDA": 149.2, "HSE06": 156.2}, {"member": "La", "note": "Its own record lists a doubt. On the route across the cation planes, in r²SCAN+rVV10, r²SCAN, PBEsol and LDA, an atom ends on another site than its own, as when it fills a vacancy. That hop is part of the route's energies and of the charge that it moves.", "r²SCAN+rVV10": 180.5, "r²SCAN": 188.3, "PBEsol": 175.7, "LDA": 178.1, "HSE06": 200.0}, {"member": "Gd", "note": "Its own record lists a doubt. The cell that is listed as the polar phase is strongly distorted, and lies 26% of the way to the antipolar phase.", "r²SCAN": 144.5, "PBEsol": 139.0, "LDA": 147.7, "HSE06": 154.1}]}, {"quantity": "the barrier on the lowest free path found, in meV per formula unit", "methods_and_checks": ["DFT, from structures that the learned potential PET-MAD proposed. Each semilocal functional has its own relaxations, and any other method is a single point on those of r²SCAN+rVV10. A barrier is its top over the starting state, so it leaves out the larger climb from any lower structure on the way. On a free path the rows of atoms needn't reverse in step, so its barrier depends on the cell's size. The main method is r²SCAN+rVV10. The other methods have only the saddle that is highest in the main one. Barriers have no measured values. The nearest checks against measurements follow, for r²SCAN+rVV10. The steepest slope of a uniform reversal's energy against its polarisation, on the route where it's least, against the coercive fields along c of (111) HfO2 films with Ce, Y or Zr: 7.7 times as large on 5 values (mark 50%). This missed our marks. Films switch by nuclei and moving walls."], "members": [{"member": "Al", "note": "Not every route had a reversed state to search towards. Its own record lists a doubt. Of two searches for the stress-free polar phase, before any neutral vacancy was added, the less distorted cell was kept, which lay 20% of the way to another phase or variant. The other, at 33%, was 5 meV per formula unit lower in r²SCAN+rVV10.", "r²SCAN+rVV10": 11.2, "r²SCAN": 11.5, "PBEsol": 10.3, "LDA": 6.4, "HSE06": 12.4}, {"member": "Y", "note": "Not every route had a reversed state to search towards.", "r²SCAN+rVV10": 57.5, "r²SCAN": 54.3, "PBEsol": 53.3, "LDA": 59.5, "HSE06": 54.4}, {"member": "La", "note": "Not every route had a reversed state to search towards. The free path began as the route with the layers changing roles. Its own record lists a doubt. On the route with the layers changing roles, in r²SCAN+rVV10 and LDA, an atom ends on another site than its own, as when it fills a vacancy. That hop is part of the route's energies and of the charge that it moves.", "r²SCAN+rVV10": 36.2, "r²SCAN": 38.9, "PBEsol": 36.1, "LDA": 33.7, "HSE06": 41.8}, {"member": "Gd", "note": "Not every route had a reversed state to search towards. Its own record lists a doubt. The cell that is listed as the polar phase is strongly distorted, and lies 26% of the way to the antipolar phase.", "r²SCAN": 59.0, "PBEsol": 57.6, "LDA": 64.8, "HSE06": 59.7}]}, {"quantity": "the polarisation that reverses across the cation planes, in μC/cm²", "methods_and_checks": ["DFT, from structures that the learned potential PET-MAD proposed. Each semilocal functional has its own relaxations, and any other method is a single point on those of r²SCAN+rVV10. The nearest checks against measurements follow, for r²SCAN+rVV10. The polarisation by the tetragonal route, against spontaneous ones inferred from Y-doped HfO2 films: 12% off on 3 values (mark 20%). This met our marks. That polarisation, against √3 times the remanent one of (111) HfO2 films with Ce, Y or Zr: 2.1 times as large on 5 values (mark 20%); the changes are 46% off; 2 of 2 go the right way. This missed our marks. A remanent value counts only the part of a film that is polar and switches."], "members": [{"member": "Al", "note": "No value, as the reversed state relaxed to a structure nearer to the tetragonal phase."}, {"member": "Y", "r²SCAN+rVV10": 70.4, "r²SCAN": 70.9, "PBEsol": 70.4, "LDA": 71.1}, {"member": "La", "note": "Its own record lists a doubt. On the route across the cation planes, in r²SCAN+rVV10, r²SCAN, PBEsol and LDA, an atom ends on another site than its own, as when it fills a vacancy. That hop is part of the route's energies and of the charge that it moves.", "r²SCAN+rVV10": 74.7, "r²SCAN": 75.4, "PBEsol": 75.0, "LDA": 76.8}, {"member": "Gd", "note": "Its own record lists a doubt. The cell that is listed as the polar phase is strongly distorted, and lies 26% of the way to the antipolar phase.", "r²SCAN": 70.4, "LDA": 70.6}]}]}